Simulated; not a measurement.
{"film": "amorphous MgSiO₃", "gas": "O₂", "method": "Plane-wave PAW DFT in VASP 6.6.1, at Γ, in fixed periodic cells with one neutral molecule or atom of the gas. The learned potential PET-MAD-S 1.6, with D3, proposed the sites and paths, and chose the optimiser's steps. It knows no spin, so it was shown N₂ in place of O₂. The search can therefore miss places where O₂ takes an electron from the film or reacts with it. Any structure here was then relaxed on r²SCAN+rVV10's own forces, with a cutoff of 400 eV and VASP's standard PAW datasets for most non-metals. Those settings also gave the vibrations, and leave multiple bonds such as N₂'s about 1% too long. Energies are single points at those structures, with more accurate datasets and a cutoff of 600 eV, in r²SCAN+rVV10, rev-vdW-DF2, PBE0-D3(BJ) and r²SCAN. The last lacks long-range dispersion, and any of them may prefer another site or path than the first's. O₂ is held in its triplet. Energies have no zero-point or thermal term, unless they say so.", "cells": "The film is modelled by 5 periodic cells, with no surface, which were chosen from 8 for a low energy and a wide gap. They were quenched from the melt, with springs to keep hot anions from pairing: 5 by the learned potential NEP89, under 1 GPa, at a median of about 9 K/ps. The learned potential PET-MAD-S 1.6 then annealed each briefly and kept whichever of 210 or more local disturbances lowered it, and r²SCAN+rVV10 relaxed it to zero stress. This case tried 5 of them, with their atoms relaxed again in VASP.", "check_against_measurements": "This case has no verdict of its own. r²SCAN+rVV10's medians, with zero-point energy, were compared with measurements by marks that were set beforehand. For He, Ne, H₂, O₂, Ar and N₂ in plain, melt-quenched amorphous SiO₂ they're 0.07 eV from silica glass's heats of solution on average, and five bind too strongly. That passes the mark of 0.1 eV, but is 64% of their mean size, so it shows little more than that they're small. SiO₂ of ordinary density that was built by bond switching does the same.", "known_errors": "These are in r²SCAN+rVV10, with percentages of the values' mean size. A case's cells scatter by 0.12 eV (33%) on average, as a standard deviation, so a median of five is itself rough. In cells of 22 films, nearly all of light elements, eight k-points, relaxing at the final settings, or single points in a second code (our DFT code) each moved the value by at most 0.006 eV (under 2%) on average, as did eight copies of the cell with one molecule, in the learned potential. A harder search from another seed found a site more than 0.05 eV lower in 1 of 30 cells, by 0.38 eV (57% of that one).", "film_alone": {"atoms_in_a_cell": {"Mg": 22, "O": 66, "Si": 22}, "density_g_per_cm3": 2.81, "median_gap_at_Γ_eV": {"r²SCAN+rVV10": 4.24, "rev-vdW-DF2": 3.65, "PBE0-D3(BJ)": 6.2, "r²SCAN": 4.34}}, "definitions": "A cell's energy of solution is that of moving one molecule or atom from the vacuum to the lowest site found in that cell, and is negative where it binds. The gas has to stay whole, with no new covalent bond, though it may bind to a metal's ion, and H₂O, NH₃, HF and H₂ to any cation. The potential relaxed it from dozens of starts in each cell, and r²SCAN+rVV10 from the lowest few of those. A real film also has rare sites that cells so small lack, which could hold the first of a gas more tightly. The gas's vibrations are harmonic, with the film held. One whose force constant is negative or under 0.05 eV/Å² is listed as soft, and is raised to that wherever it's used. The film's strain energy is that of its atoms as they stand, with the gas taken away, minus the relaxed film's. Two of the film's atoms count as bonded up to 0.33 Å beyond their covalent radii's sum, but not a metal to a metal, Si or Ge, nor two cations that only share an edge. A bond is listed as broken or made only if their distance also changes by more than 0.5 Å.", "cells_with_a_value": 5, "free_gas_in_r²SCAN+rVV10": {"bonds_Å": [1.224], "wavenumbers_per_cm": [1640]}, "median_energy_of_solution_eV": {"r²SCAN+rVV10": -0.01, "rev-vdW-DF2": 0.24, "PBE0-D3(BJ)": 0.23, "r²SCAN": 0.29}, "methods_with_dispersion_agree": {"on_the_sign": false, "spread_eV": 0.25}, "r²SCAN+rVV10's_median_with_the_gas's_zero-point_energy_eV": 0.04, "by_cell": {"cell 1": {"energy_above_the_free_gas_eV": {"r²SCAN+rVV10": -0.1, "rev-vdW-DF2": 0.04, "PBE0-D3(BJ)": 0.08, "r²SCAN": 0.19}, "r²SCAN+rVV10": {"zero-point_energy_above_the_free_gas's_eV": 0.04, "gas's_wavenumbers_per_cm": [70, 120, 140, 160, 190, 1600], "gas's_bonds_Å": [1.226], "nearest_contacts_Å": "O···Mg 2.62, O···O 2.68, O···O 2.73, O···O 2.78, O···O 2.80, O···O 2.93", "gas's_Bader_charge": -0.09, "gas's_share_of_its_free_spin": 0.97, "from_its_centre_to_the_untouched_film's_nearest_atom_Å": 2.44, "film's_largest_move_Å": "Mg 0.43", "film's_strain_energy_eV": 0.11, "film's_bonds_changed": {"broken": {"Mg–O": 1}, "made": {"Mg–O": 1}}, "gas's_atoms_from_its_centre_Å": "O 0.42 -0.44 -0.08; O -0.42 0.44 0.08", "film's_atoms_within_4_Å_of_that_centre": "O -0.98 -1.87 1.77; O -0.80 -0.09 -2.64; O 2.70 0.96 0.10; Mg 1.08 -1.82 2.05; O -0.70 0.88 2.82; O 1.76 -0.05 2.61; Mg -2.16 -0.41 2.29; O 0.98 3.03 0.70; Mg -2.37 -1.36 -2.00; O -3.35 -0.84 -0.17; O -1.52 2.51 -1.89; O 1.47 -2.87 -1.33; Mg -0.50 3.45 -0.55; Si -1.78 1.23 -2.83; Si 2.52 2.46 0.68; Mg -0.35 2.87 2.36; Si 0.72 0.66 3.61; Mg 0.99 -0.07 -3.67; O 2.47 -2.79 1.13; O -1.80 3.32 0.98; O -0.91 -3.17 -2.12"}}, "cell 2": {"energy_above_the_free_gas_eV": {"r²SCAN+rVV10": -0.31, "rev-vdW-DF2": -0.19, "PBE0-D3(BJ)": -0.15, "r²SCAN": -0.04}, "r²SCAN+rVV10": {"zero-point_energy_above_the_free_gas's_eV": 0.03, "gas's_wavenumbers_per_cm": [70, 90, 110, 150, 180, 1590], "gas's_bonds_Å": [1.227], "nearest_contacts_Å": "O···Mg 2.68, O···O 2.76, O···O 2.81, O···O 2.83, O···O 2.92, O···O 3.03", "gas's_Bader_charge": -0.07, "gas's_share_of_its_free_spin": 0.97, "from_its_centre_to_the_untouched_film's_nearest_atom_Å": 2.73, "film's_largest_move_Å": "Mg 0.08", "film's_strain_energy_eV": 0.03, "film's_bonds_changed": "none", "gas's_atoms_from_its_centre_Å": "O 0.32 0.53 0.02; O -0.32 -0.53 -0.02", "film's_atoms_within_4_Å_of_that_centre": "O 0.71 -0.22 -2.68; O -0.87 1.32 2.45; O 0.52 -1.66 2.34; O -2.81 0.84 0.65; Mg -1.38 -1.57 2.21; Si -2.14 1.98 1.64; O 2.74 -0.18 1.93; Si 1.08 1.33 -3.05; Mg -0.82 3.27 -1.11; O 2.37 1.67 -2.09; O -1.33 -2.99 -1.46; Mg 1.99 -3.00 -0.26; Si 2.12 -1.50 2.51; O -0.17 2.28 -2.80; O -1.58 3.22 0.79; O -2.49 2.23 -1.58; Si -3.44 1.19 -0.85; O 2.31 -2.23 -1.94; O 1.19 3.55 -0.64; O 1.35 2.92 2.06; Si 1.53 -1.53 -3.15; Si 0.35 2.23 3.11; O -1.30 -3.48 1.10; O -3.49 -0.18 -1.75; Mg -1.73 -1.89 -3.02"}}, "cell 3": {"energy_above_the_free_gas_eV": {"r²SCAN+rVV10": 0.29, "rev-vdW-DF2": 0.48, "PBE0-D3(BJ)": 0.49, "r²SCAN": 0.57}, "r²SCAN+rVV10": {"zero-point_energy_above_the_free_gas's_eV": 0.04, "gas's_wavenumbers_per_cm": ["soft", 90, 120, 250, 250, 1600], "gas's_bonds_Å": [1.225], "nearest_contacts_Å": "O···Mg 2.48, O···O 2.56, O···O 2.58, O···O 2.61, O···O 2.77, O···O 2.79", "gas's_Bader_charge": -0.1, "gas's_share_of_its_free_spin": 0.96, "from_its_centre_to_the_untouched_film's_nearest_atom_Å": 2.25, "film's_largest_move_Å": "O 0.29", "film's_strain_energy_eV": 0.25, "film's_bonds_changed": "none", "gas's_atoms_from_its_centre_Å": "O 0.45 -0.19 -0.37; O -0.45 0.19 0.37", "film's_atoms_within_4_Å_of_that_centre": "O 1.70 -0.13 1.85; O -0.93 -0.42 -2.58; O -0.14 -2.22 1.70; O -0.10 2.02 -1.98; O -2.39 1.13 -1.04; Mg -1.91 -1.26 1.76; Si -1.42 1.10 -2.34; Si 1.20 -1.60 2.34; Mg 3.18 -0.06 0.61; Mg 0.88 -0.93 -3.07; Mg 1.70 1.83 2.55; O -3.32 0.22 1.32; O 2.00 0.75 -2.88; Si -3.45 1.32 0.13; O 1.61 3.26 0.84; O -2.55 -2.71 0.48; O -0.06 2.75 2.56; O -0.95 3.66 0.19; O -1.71 -0.25 3.39; Si 1.18 2.12 -2.96; O 1.65 -2.63 -2.29; O 3.63 1.45 -0.52; O 3.51 -1.87 -0.04"}}, "cell 4": {"energy_above_the_free_gas_eV": {"r²SCAN+rVV10": -0.01, "rev-vdW-DF2": 0.24, "PBE0-D3(BJ)": 0.23, "r²SCAN": 0.29}, "r²SCAN+rVV10": {"zero-point_energy_above_the_free_gas's_eV": 0.05, "gas's_wavenumbers_per_cm": [120, 170, 180, 210, 230, 1570], "gas's_bonds_Å": [1.23], "nearest_contacts_Å": "O···Mg 2.31, O···O 2.47, O···O 2.55, O···O 2.61, O···O 2.71, O···O 2.72", "gas's_Bader_charge": -0.09, "gas's_share_of_its_free_spin": 0.97, "from_its_centre_to_the_untouched_film's_nearest_atom_Å": 2.6, "film's_largest_move_Å": "Mg 0.68", "film's_strain_energy_eV": 0.1, "film's_bonds_changed": {"broken": {"Mg–O": 1}, "made": {"Mg–O": 1}}, "gas's_atoms_from_its_centre_Å": "O 0.38 -0.11 0.47; O -0.38 0.11 -0.47", "film's_atoms_within_4_Å_of_that_centre": "Mg 2.34 -1.10 -0.27; O -2.22 -1.44 0.55; O -1.97 1.01 1.59; O -0.47 2.66 -0.47; O 1.02 -2.59 -0.59; O -0.45 -0.81 -2.75; Mg -0.32 1.40 2.67; O 2.05 0.01 -2.26; O 2.93 0.80 0.29; Si -2.99 -0.11 1.10; O 1.77 0.71 2.64; O -2.25 1.59 -2.20; O 1.56 -2.04 2.44; Si 1.06 -0.80 -3.29; Si -1.24 2.77 -1.97; Mg 0.33 -3.53 1.10; Si 0.52 3.67 0.32; O 0.47 3.19 1.90; O -0.09 -0.33 3.76; Si 3.16 1.06 1.86; Si 1.43 -0.73 3.46; O -2.83 -1.52 -2.07; Si -3.01 -2.30 -0.62"}}, "cell 5": {"energy_above_the_free_gas_eV": {"r²SCAN+rVV10": 0.1, "rev-vdW-DF2": 0.29, "PBE0-D3(BJ)": 0.3, "r²SCAN": 0.4}, "r²SCAN+rVV10": {"zero-point_energy_above_the_free_gas's_eV": 0.05, "gas's_wavenumbers_per_cm": [80, 110, 180, 220, 220, 1620], "gas's_bonds_Å": [1.225], "nearest_contacts_Å": "O···O 2.63, O···O 2.66, O···O 2.74, O···O 2.78, O···O 2.79, O···O 2.84", "gas's_Bader_charge": -0.06, "gas's_share_of_its_free_spin": 0.98, "from_its_centre_to_the_untouched_film's_nearest_atom_Å": 2.33, "film's_largest_move_Å": "O 0.28", "film's_strain_energy_eV": 0.1, "film's_bonds_changed": "none", "gas's_atoms_from_its_centre_Å": "O 0.13 0.60 0.04; O -0.13 -0.60 -0.04", "film's_atoms_within_4_Å_of_that_centre": "O -1.70 0.57 -1.85; O 0.61 -0.35 2.62; O 2.46 -1.17 0.12; O 0.70 -0.45 -2.75; O 2.55 1.15 1.22; O -3.03 -0.43 0.08; O -1.73 -1.65 1.99; Si -0.56 0.52 -3.04; Si -0.25 -1.71 2.62; Mg -0.48 1.42 2.81; Mg 2.52 -0.32 -1.97; Si -3.01 0.90 -0.91; O -2.26 0.93 2.18; Si -2.85 -0.48 1.73; O 0.38 2.97 1.76; O 0.64 -2.96 1.91; O -0.51 -3.54 -0.35; Si 3.48 -0.20 1.00; O 3.07 1.62 -1.32; Si 3.04 2.27 0.18; O -3.08 2.28 -0.09; O -0.41 3.71 -0.85; O -1.58 -2.47 -2.50; Si 0.56 3.85 0.42"}}}, "run_times": ["r²SCAN+rVV10 relaxation and vibrations of the free gas, in VASP (2 atoms): 442 s on 16 vCPUs (AMD EPYC).", "single points in r²SCAN+rVV10, then rev-vdW-DF2, then r²SCAN, then PBE0-D3(BJ), in VASP, 17 runs (2 to 112 atoms): 340 to 3,160 s each on 16 vCPUs (AMD EPYC, Intel Xeon).", "r²SCAN+rVV10 relaxation of the film alone, in VASP, 12 runs (110 atoms): 108 to 990 s each on 16 vCPUs (AMD EPYC, Intel Xeon).", "the search for sites and paths with the learned potential PET-MAD-S 1.6, 5 runs (112 atoms): 4,661 to 11,404 s each on 16 vCPUs (AMD EPYC, Intel Xeon).", "r²SCAN+rVV10 relaxation of the gas at a site, in VASP, 10 runs (112 atoms): 349 to 1,327 s each on 16 vCPUs (AMD EPYC, Intel Xeon).", "r²SCAN+rVV10 search for the saddle at a top, in VASP, 44 runs (112 atoms): 567 to 8,729 s each on 16 vCPUs (AMD EPYC, Intel Xeon).", "r²SCAN+rVV10 relaxations from both sides of the highest top, in VASP, 9 runs (112 atoms): 1,217 to 3,845 s each on 16 vCPUs (AMD EPYC, Intel Xeon).", "single points in r²SCAN+rVV10, in VASP, 10 runs (110 atoms): 207 to 347 s each on 16 vCPUs (AMD EPYC, Intel Xeon).", "r²SCAN+rVV10 vibrations of the gas in the held film, in VASP, 10 runs (112 atoms): 845 to 1,989 s each on 16 vCPUs (AMD EPYC)."]}